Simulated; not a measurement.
{"formula": "Fe2CoSnC", "space_group": "Cmmm", "property": "relaxed structure and formation energy", "method": {"name": "r²SCAN", "program": "dft", "known_error": "On magnetic metals in our tests, it missed measured formation enthalpies by 0.08 eV per atom and volumes by 2% on average. Its competing phases and elements may have used any of our builds. Put on one zero, their energies agreed within 0.13 meV per atom in nine of ten, but about one magnetic run in fifty ended in another state."}, "notes": ["A learned potential took the relaxation's first steps, and DFT finished it. No distortion of lower symmetry was looked for, except any that an order of spins or orbitals brings, so the crystal may be unstable against one.", "The values with spin–orbit coupling rest on a further run, with no atom moved and the spins started along c. All the others leave it out.", "The hull is built from a list of measured and predicted phases of these elements, in the same method. Most of those were relaxed by a learned potential and then loosely by DFT, which in a few left the potential's cell as it was.", "In our tests the cohesive energies of 22 transition metals missed by 0.4 eV per atom on average, and a compound carries its elements' errors in proportion.", "The states at the Fermi level are averaged over about 0.1 eV.", "Our list of phases has no other structure of this formula, so none was compared.", "r²SCAN puts the magnetic metals Cr, Fe and Co too low in energy beside many of their compounds, so one that has been made can seem unstable, most of all where that element is among its competing phases. In our tests, the formation energies of CoSb, Co₂P, Zr₂Co, HfCo₂, FeGe, FeSi and Cr₃Si lay about 0.1 to 0.2 eV per atom above measured ones, but those of Pt's alloys with Cr or Fe (CrPt₃, FePt, FePt₃ and Fe₃Pt) lay about as far below. r²SCAN puts grey tin, the reference for Sn, about 0.1 eV per atom too far below white tin, the metal (against the real difference in Mehl et al., arXiv:2010.07168). So a metal's formation energy can be about 0.1 eV too high for each Sn atom, as our fit to measured intermetallics also finds, with a wide scatter. That changes its energy above the hull only where elemental Sn is a competing phase.", "r²SCAN can give a metal moments that are too large, or that the real one lacks, and can choose the wrong order."], "values": {"formation_energy_eV_per_atom": 0.166, "energy_above_hull_meV_per_atom": 265, "cohesive_energy_eV_per_atom": 4.82, "band_gap_eV": 0.0, "states_at_fermi_level_per_eV_per_atom": 0.42, "unenhanced_sommerfeld_coefficient_mJ_per_K2_per_mol_of_atoms": 1.0, "density_g_per_cm3": 8.49, "volume_Å3_per_atom": 11.79, "magnetic_order": "antiferromagnetic", "kind_of_order_is_decided_in_this_method": true, "net_moment_μB_per_formula_unit": 0.0, "formation_energy_with_spin_orbit_eV_per_atom": 0.167, "band_gap_with_spin_orbit_eV": 0.0, "states_at_fermi_level_with_spin_orbit_per_eV_per_atom": 0.42, "dimensions_of_bonding": 3, "is_polar": false, "nearest_neighbours_Å": {"Co–C": 1.94, "Fe–C": 1.95, "Co–Sn": 2.66}, "neighbours": {"Fe": "2 C at 1.95 Å (180° apart), 4 Fe (2 at 2.66 and 2 at 2.85 Å), 4 Co at 2.75 Å and 4 Sn at 2.75 Å", "Co": "2 C at 1.94 Å (180° apart), 4 Sn (2 at 2.66 and 2 at 2.85 Å) and 8 Fe at 2.75 Å", "Sn": "4 Co (2 at 2.66 and 2 at 2.85 Å) and 8 Fe at 2.75 Å [cuboctahedron]", "C": "2 Co at 1.94 Å and 4 Fe at 1.95 Å [CCo₂Fe₄ octahedron, angles 86 to 94°]"}, "shortest_distances_of_other_pairs_Å": {"Co–Co": 3.89, "Sn–Sn": 3.89}, "lowest_mixture_of_other_formulas": [{"formula": "Fe5Co3", "space_group": "Im-3m", "share_of_atoms": 0.32, "formation_energy_eV_per_atom": -0.182, "structure_is_from": "the Materials Project"}, {"formula": "Fe5Co2", "space_group": "R-3m", "share_of_atoms": 0.28, "formation_energy_eV_per_atom": -0.146, "structure_is_from": "Alexandria"}, {"formula": "C", "share_of_atoms": 0.2}, {"formula": "Sn", "share_of_atoms": 0.2}], "energy_above_that_mixture_meV_per_atom": 265}, "structure": {"cell": {"a": 5.32, "b": 5.695, "c": 3.89}, "sites": [["Fe", "4e", 0.25, 0.25, 0], ["Co", "2c", 0.5, 0, 0.5], ["Sn", "2d", 0, 0, 0.5], ["C", "2b", 0.5, 0, 0]], "relaxed_in": "r²SCAN", "before_relaxation": {"source": "a calculated one from the Alexandria database", "space_group": "P4/mmm", "cell": {"a": 3.839, "c": 3.84}, "sites": [["Fe", "2e", 0, 0.5, 0.5], ["Co", "1a", 0, 0, 0], ["Sn", "1c", 0.5, 0.5, 0], ["C", "1b", 0, 0, 0.5]]}}, "notes_on_the_results": {"notes": ["The crystal's relaxation began in space group P4/mmm with 5 atoms in the primitive cell, and didn't keep that symmetry.", "The formation energy is relative to ferromagnetic bcc Fe, ferromagnetic fcc Co (lower in r²SCAN than its usual form), grey Sn and graphite."]}, "run_times": {"relaxation_and_ground_state": ["The learned potential PET-OMat, first guess at the structure, which DFT may not use (5 atoms): 7 s on 4 vCPUs (AMD EPYC).", "r²SCAN single point, 22 runs: from 7 s (5 atoms, 686 k-points, light settings) to 60 s (10 atoms, 360 k-points, spin-polarised, light settings) on 4 vCPUs (Intel Xeon), summing to 8.1 min.", "r²SCAN single point, 2 runs (10 atoms, spin-polarised): 9 s (7×7×7 k-mesh, light settings) and 18 s (800 k-points) on 16 vCPUs (Intel Xeon).", "r²SCAN relaxation, 2 runs (5 atoms, spin-polarised): 27 s (686 k-points, 6 steps) and 30 s (588 k-points, 7 steps) on 4 vCPUs (Intel Xeon).", "r²SCAN relaxation, 2 runs (spin-polarised, 6 steps): 13 s (5 atoms, 640 k-points) and 20 s (10 atoms, 7×7×7 k-mesh) on 16 vCPUs (Intel Xeon).", "r²SCAN single point with band energies (10 atoms, 800 k-points, bands at 286 k-points, spin-polarised): 18 s on 16 vCPUs (AMD EPYC).", "r²SCAN single point with density of states (10 atoms, 180 k-points, 1,440-point k-mesh for the density of states, spin-polarised): 17 s on 16 vCPUs (Intel Xeon).", "r²SCAN+SOC single point with density of states (10 atoms, 180 k-points, 1,440-point k-mesh for the density of states): 37 s on 16 vCPUs (AMD EPYC).", "Together these used 72 vCPU-minutes."]}}